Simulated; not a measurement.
{"formula": "C11H19NO6", "space_group": "P2_1", "property": "Bader charges", "method": {"name": "r²SCAN+rVV10, with Bader's analysis of the density", "program": "our DFT code", "known_error": "In our tests on over 100 crystals, our DFT code's and VASP's mean charges of an element differed by 0.01 e in the median, and by about 0.3 e at most, in perchlorates, where our DFT code's match a calculation with all the electrons."}, "notes": ["Sites are numbered by element in the order of the structure's list, and are given only where an element's atoms differ by 0.05 e or more.", "A Bader charge is not an oxidation state: in a salt it's usually smaller, and in an alloy it also counts how the atoms share the space.", "Our own script averages the atoms' charges, and gives any maximum of the density on a bond between two like atoms of a non-metal or metalloid to those atoms.", "The remaining notes are on the crystal's structure and ground state.", "In a crystal of molecules, the gap in r²SCAN+rVV10 was typically 35 to 45% narrower than by G₀W₀ in our tests."], "values": {"mean_charges_e": {"C": 0.64, "H": 0.08, "O": -1.2, "N": -1.29}, "charges_of_unlike_sites_e": {"C1": -0.03, "C2": -0.01, "C3": 0.44, "C4": -0.01, "C5": 0.4, "C6": 2.15, "C7": 0.42, "C8": 1.68, "C9": 1.62, "C10": 0.42, "C11": -0.02, "H1": 0.02, "H2": 0.04, "H3": 0.0, "H4": 0.04, "H5": 0.04, "H6": 0.03, "H7": 0.03, "H8": 0.09, "H9": 0.03, "H10": 0.01, "H11": 0.08, "H12": 0.05, "H13": 0.05, "H14": 0.08, "H15": 0.06, "H16": 0.07, "H17": 0.11, "H18": 0.48, "H19": 0.11, "O1": -1.27, "O2": -1.15, "O3": -1.23, "O4": -1.16, "O5": -1.23, "O6": -1.15}, "mean_basin_volumes_Å3": {"C": 7.3, "H": 6.1, "O": 16.0, "N": 12.8}}, "structure": {"cell": {"a": 9.081, "b": 5.72, "c": 11.994, "beta": 100.28}, "sites": [["C", "2a", 0.0231, -0.0029, 0.3273], ["C", "2a", 0.0337, 0.2945, 0.1723], ["C", "2a", 0.0517, 0.5933, 0.7868], ["C", "2a", 0.077, 0.3992, 0.8745], ["C", "2a", 0.2094, 0.5418, 0.4705], ["C", "2a", 0.236, 0.8379, 0.7133], ["C", "2a", 0.3481, 1, 0.023], ["C", "2a", 0.412, 0.4399, 0.3827], ["C", "2a", 0.4329, 0.7762, 0.1875], ["C", "2a", 0.4434, 0.0293, 0.6484], ["C", "2a", 0.4576, 0.2713, 0.7028], ["H", "2a", 0.0304, 0.8268, 0.1138], ["H", "2a", 0.0367, 0.1296, 0.3934], ["H", "2a", 0.0227, 0.8538, 0.9108], ["H", "2a", 0.0451, 0.4416, 0.2305], ["H", "2a", 0.041, 0.35, 0.6486], ["H", "2a", 0.1347, 0.9347, 0.3199], ["H", "2a", 0.1461, 0.2365, 0.1653], ["H", "2a", 0.1247, 0.4894, 0.3992], ["H", "2a", 0.137, 0.4651, 0.9555], ["H", "2a", 0.1416, 0.2581, 0.8451], ["H", "2a", 0.1733, 0.6972, 0.5099], ["H", "2a", 0.231, 0.3979, 0.5307], ["H", "2a", 0.2323, 0.9984, 0.0359], ["H", "2a", 0.3483, 0.3281, 0.7188], ["H", "2a", 0.3749, 0.1689, 0.9902], ["H", "2a", 0.3648, 0.8586, 0.9656], ["H", "2a", 0.365, 0.0448, 0.5678], ["H", "2a", 0.4564, 0.748, 0.7662], ["H", "2a", 0.4944, 0.4017, 0.6469], ["O", "2a", 0.1433, 0.9615, 0.6542], ["O", "2a", 0.2074, 0.6651, 0.7821], ["O", "2a", 0.342, 0.6261, 0.1536], ["O", "2a", 0.3455, 0.6084, 0.4323], ["O", "2a", 0.3664, 0.2413, 0.3694], ["O", "2a", 0.4482, 0.974, 0.1298], ["N", "2a", 0.3853, 0.8582, 0.7172]], "relaxed_in": "r²SCAN+rVV10", "starting_structure": "a measured one from the Crystallography Open Database"}, "ground_state": {"method": "r²SCAN+rVV10", "program": "our DFT code", "energy_above_hull_meV_per_atom": 153, "magnetic_order": "none"}, "notes_on_the_results": {"notes": ["The remaining notes are on the crystal's structure and ground state.", "Its volume ends 5% smaller than in the measured structure from which it began. The calculation leaves out thermal and zero-point expansion."]}, "run_times": {"this_property": ["Our DFT code, r²SCAN+rVV10 single point with Bader charges (74 atoms, 72 k-points): 23 s on 16 vCPUs (AMD EPYC)."]}}